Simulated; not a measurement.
{"formula": "Ba3SiAs4", "space_group": "Pnma", "property": "effective masses", "method": {"name": "r²SCAN+rVV10 without spin–orbit coupling or phonons, as the bare bands' conductivity masses, averaged over each edge's carriers at 300 K", "program": "The DFT code and BoltzTraP2 26.3.1", "known_error": "In our tests against HSE06 with spin–orbit coupling, r²SCAN's mean masses were 8% off for the electrons of 12 semiconductors and 13% off for the holes of nine, which were mostly too light."}, "notes": ["A carrier's mass is the harmonic mean over directions.", "The distance to the next band is the least at one k-point, among the states within 0.1 eV of the edge.", "Spin–orbit coupling splits a degenerate valence top, and can make the holes' density-of-states mass lighter.", "Coordinates of k are in the reciprocal axes of the conventional cell.", "The remaining notes are on the crystal's structure and ground state.", "The gap in r²SCAN+rVV10 is typically 20 to 30% too narrow, by our tests."], "values": {"electron_mass_mₑ": 1.5, "electron_masses_by_direction_mₑ": {"along b": 1.3, "along c": 1.4, "along a": 1.6}, "electron_density_of_states_mass_mₑ": 3.1, "effective_density_of_conduction_states_at_300_K_per_cm3": 1.3e+20, "conduction_bottom_at": "near k = (0, 0.29, 0.42)", "distance_to_the_next_conduction_band_eV": 0.0, "hole_mass_mₑ": 1.6, "hole_masses_by_direction_mₑ": {"along c": 1.2, "along b": 1.4, "along a": 3.0}, "hole_density_of_states_mass_mₑ": 3.6, "effective_density_of_valence_states_at_300_K_per_cm3": 1.7e+20, "valence_top_at": "zone-boundary point k = (0.5, 0, 0)", "distance_to_the_next_valence_band_eV": 0.0}, "structure": {"cell": {"a": 8.595, "b": 10.958, "c": 10.051}, "sites": [["Ba", "4c", 0.1645, 0.25, 0.0892], ["Ba", "8d", 0.0301, 0.547, 0.3126], ["Si", "4c", 0.2722, 0.25, 0.5545], ["As", "4c", 0.051, 0.25, 0.4184], ["As", "4c", 0.2146, 0.25, 0.7771], ["As", "8d", 0.1335, 0.551, 0.9709]], "relaxed_in": "r²SCAN+rVV10", "starting_structure": "a calculated one from the Alexandria database"}, "ground_state": {"method": "r²SCAN+rVV10", "program": "dft", "energy_above_hull_meV_per_atom": 9, "magnetic_order": "none"}, "notes_on_the_results": {"notes": ["Two bands meet at the valence top, to within 5 meV."]}, "run_times": {"this_property": ["r²SCAN+rVV10 single point with band energies, 7 runs (32 atoms, 3×3×3 k-mesh): from 10 s (bands at 2 k-points) to 2.2 min (bands at 320 k-points) on 16 vCPUs (AMD EPYC), summing to 8.9 min.", "BoltzTraP2, band interpolation and Boltzmann transport (32 atoms, 12 bands, 604 irreducible k-points): 9 s on 4 vCPUs (AMD EPYC).", "Together these used 2.4 vCPU-hours."]}}